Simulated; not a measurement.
{"formula": "Mn3SnO6", "space_group": "Pc", "property": "magnetic ordering temperature, exchange couplings and magnons", "method": {"name": "r²SCAN+U (U = 1.7 eV on Mn) fit to collinear orders' energies, with a classical Monte Carlo", "program": "The DFT code and UppASD 6.0.2", "known_error": "On oxides and fluorides with a U it was mostly too low, and came within a quarter of the measured ordering temperature for 7 of 9 in our first test but only 1 of 11 in a second, where it gave 0.1 to 2 times the measured one, and it was far too high for a ferromagnetic iodide."}, "notes": ["These values belong to the calculated collinear order, which may well not be the real one, and another order would have others.", "The couplings are from the energies of collinear orders, with the relaxed crystal held. 105 runs were made, in cells of up to 40 atoms. The k-meshes have 45 to 90 points.", "The magnons are from linear spin-wave theory without anisotropy.", "The Curie–Weiss temperature is much rougher than an ordering temperature, and can have the wrong sign where couplings compete.", "A coupling's neighbours are the number of such pairs that an atom of its first site has, on average.", "With a U the couplings and magnons may still be too strong. Classical spins order too low, which can hide that in the temperature.", "An element's sites are numbered as they come in the structure.", "The values leave out spin–orbit coupling.", "The remaining notes are on the crystal's structure and ground state.", "In our tests on oxides, the gap in r²SCAN with a U missed measured ones by 0.5 eV on average, and was about as often too wide as too narrow.", "r²SCAN+U can choose the wrong magnetic order, or give one to a crystal that really has none.", "With a U, an order of the d orbitals can distort a crystal far more than it really does."], "values": {"neel_temperature_K": 115, "mean_field_temperature_K": 170, "curie_weiss_temperature_K": 22, "model_keeps_the_order": true, "magnon_bandwidth_meV": 35, "fastest_magnon_speed_km_per_s": 4.0, "mean_spins_with_what_they_induce_μB": {"Mn2": 4.0, "Mn3": 5.0, "Mn1": 4.0}, "chief_couplings": [{"pair": "Mn2–Mn1", "distance_Å": 2.87, "neighbours": 1, "spins": "parallel", "J_meV": -1.1}, {"pair": "Mn2–Mn1", "distance_Å": 3.39, "neighbours": 1, "spins": "opposed", "J_meV": -5.7}, {"pair": "Mn2–Mn1", "distance_Å": 3.48, "neighbours": 1, "spins": "parallel", "J_meV": 5.4}, {"pair": "Mn2–Mn1", "distance_Å": 3.52, "neighbours": 1, "spins": "opposed", "J_meV": -7.4}, {"pair": "Mn2–Mn1", "distance_Å": 5.82, "neighbours": 1, "spins": "parallel", "J_meV": 1.0}, {"pair": "Mn2–Mn1", "distance_Å": 5.95, "neighbours": 1, "spins": "opposed", "J_meV": 1.6}, {"pair": "Mn2–Mn1", "distance_Å": 6.03, "neighbours": 1, "spins": "opposed", "J_meV": 0.34}, {"pair": "Mn2–Mn1", "distance_Å": 6.15, "neighbours": 1, "spins": "parallel", "J_meV": 0.35}, {"pair": "Mn2–Mn1", "distance_Å": 6.4, "neighbours": 1, "spins": "opposed", "J_meV": 0.13}, {"pair": "Mn2–Mn1", "distance_Å": 6.46, "neighbours": 1, "spins": "opposed", "J_meV": -0.24}, {"pair": "Mn2–Mn1", "distance_Å": 7.09, "neighbours": 1, "spins": "parallel", "J_meV": -0.6}, {"pair": "Mn2–Mn3", "distance_Å": 3.05, "neighbours": 1, "spins": "opposed", "J_meV": -5.4}, {"pair": "Mn2–Mn3", "distance_Å": 3.23, "neighbours": 1, "spins": "parallel", "J_meV": 5.1}, {"pair": "Mn2–Mn3", "distance_Å": 3.46, "neighbours": 1, "spins": "opposed", "J_meV": -3.6}, {"pair": "Mn2–Mn3", "distance_Å": 3.49, "neighbours": 1, "spins": "parallel", "J_meV": 0.6}, {"pair": "Mn2–Mn3", "distance_Å": 5.84, "neighbours": 1, "spins": "opposed", "J_meV": 0.6}, {"pair": "Mn2–Mn3", "distance_Å": 5.89, "neighbours": 1, "spins": "parallel", "J_meV": 0.7}, {"pair": "Mn2–Mn3", "distance_Å": 6.03, "neighbours": 1, "spins": "parallel", "J_meV": -0.14}, {"pair": "Mn2–Mn3", "distance_Å": 6.07, "neighbours": 1, "spins": "opposed", "J_meV": -0.24}, {"pair": "Mn2–Mn3", "distance_Å": 6.92, "neighbours": 1, "spins": "opposed", "J_meV": -0.37}, {"pair": "Mn3–Mn1", "distance_Å": 3.49, "neighbours": 1, "spins": "parallel", "J_meV": 2.4}, {"pair": "Mn3–Mn1", "distance_Å": 3.59, "neighbours": 1, "spins": "parallel", "J_meV": -1.0}, {"pair": "Mn3–Mn1", "distance_Å": 3.75, "neighbours": 1, "spins": "parallel", "J_meV": 12.2}, {"pair": "Mn3–Mn1", "distance_Å": 3.77, "neighbours": 1, "spins": "opposed", "J_meV": -4.2}, {"pair": "Mn3–Mn1", "distance_Å": 3.84, "neighbours": 1, "spins": "parallel", "J_meV": 13.0}, {"pair": "Mn3–Mn1", "distance_Å": 4.55, "neighbours": 1, "spins": "opposed", "J_meV": 0.13}, {"pair": "Mn3–Mn1", "distance_Å": 6.24, "neighbours": 1, "spins": "opposed", "J_meV": 0.7}, {"pair": "Mn3–Mn1", "distance_Å": 6.44, "neighbours": 1, "spins": "opposed", "J_meV": 0.2}, {"pair": "Mn3–Mn3", "distance_Å": 5.08, "neighbours": 2, "spins": "parallel", "J_meV": -0.8}, {"pair": "Mn3–Mn3", "distance_Å": 5.21, "neighbours": 2, "spins": "opposed", "J_meV": -1.4}, {"pair": "Mn3–Mn3", "distance_Å": 5.23, "neighbours": 2, "spins": "parallel", "J_meV": -0.9}, {"pair": "Mn3–Mn3", "distance_Å": 5.29, "neighbours": 2, "spins": "opposed", "J_meV": -1.3}, {"pair": "Mn3–Mn3", "distance_Å": 5.75, "neighbours": 2, "spins": "opposed", "J_meV": 0.15}, {"pair": "Mn3–Mn3", "distance_Å": 7.29, "neighbours": 2, "spins": "parallel", "J_meV": -0.36}, {"pair": "Mn1–Mn1", "distance_Å": 5.16, "neighbours": 2, "spins": "opposed", "J_meV": -2.2}, {"pair": "Mn1–Mn1", "distance_Å": 5.24, "neighbours": 2, "spins": "parallel", "J_meV": -0.49}, {"pair": "Mn1–Mn1", "distance_Å": 5.24, "neighbours": 2, "spins": "opposed", "J_meV": -0.17}, {"pair": "Mn1–Mn1", "distance_Å": 5.89, "neighbours": 2, "spins": "opposed", "J_meV": 0.23}, {"pair": "Mn1–Mn1", "distance_Å": 7.29, "neighbours": 2, "spins": "parallel", "J_meV": -0.31}, {"pair": "Mn2–Mn2", "distance_Å": 5.23, "neighbours": 2, "spins": "parallel", "J_meV": 1.2}, {"pair": "Mn2–Mn2", "distance_Å": 5.43, "neighbours": 2, "spins": "opposed", "J_meV": -0.12}, {"pair": "Mn2–Mn2", "distance_Å": 5.55, "neighbours": 2, "spins": "opposed", "J_meV": -0.33}]}, "structure": {"cell": {"a": 5.076, "b": 5.232, "c": 9.574, "beta": 120.86}, "sites": [["Mn", "2a", 0, 0.1839, 0], ["Mn", "2a", 0.209, 0.2457, 0.718], ["Mn", "2a", 0.4184, 0.3036, 0.4525], ["Sn", "2a", 0.7062, 0.2587, 0.2128], ["O", "2a", 0.0905, 0.0678, 0.2612], ["O", "2a", 0.3059, 0.4593, 0.1356], ["O", "2a", 0.3813, 0.0362, 0.607], ["O", "2a", 0.6389, 0.3395, 0.9802], ["O", "2a", 0.7831, 0.1407, 0.435], ["O", "2a", 0.9907, 0.4249, 0.8025]], "relaxed_in": "r²SCAN+U (U = 1.7 eV on Mn)", "starting_structure": "a calculated one from the Alexandria database"}, "ground_state": {"method": "r²SCAN+U", "program": "dft", "energy_above_hull_meV_per_atom": 87, "magnetic_order": "antiferromagnetic"}, "notes_on_the_results": {"notes": ["They are fitted to E = −Σ J e·e over pairs of unit vectors, so a positive J favours parallel spins. There are 55 couplings, out to 7.3 Å, which take in those of longer bonds. Of the couplings, 13 are too small to tell from none, and taken as none. The fit has no separate term for 14 bonds within that reach, the shortest at 5.84 Å, so their couplings are either missing or taken in by others. The fit misses the energies by 0.13 meV per spin, where those energies span 33 meV per spin.", "All of one atom's couplings add up to: Mn2 +34.8, Mn3 +45.8, Mn1 +48.8 meV. In such a sum each counts as positive where it favours this order. In the model, parallel spins lie 19 meV per spin above this order, with the structure held.", "In the model this order is stable against every small turn, so no spiral, canting or other order lies lower.", "With the same couplings, quantum spins that all had one S would have mean-field and Curie–Weiss temperatures (S + 1)/S times as large as these classical ones. But the model's moments differ in size, and if the real spins do too, no such factor holds.", "The remaining notes are on the crystal's structure and ground state.", "The crystal's relaxation began in space group P2_1/c with 20 atoms in the primitive cell, and didn't keep that symmetry.", "Against the structure on which the magnetic orders were first compared, the lowest one's relaxation shifts atoms by up to 0.18 Å."]}, "run_times": {"this_property": ["r²SCAN+U single point, 105 runs (spin-polarised): from 13 s (20 atoms, 90 k-points) to 69 s (40 atoms, 54 k-points) on 16 vCPUs, summing to 65 min.", "UppASD, classical Heisenberg Monte Carlo temperature scan with the model's ground state and spin waves (6 spins and 84 couplings per cell, supercells of some thousands of spins): 26 s on 16 vCPUs (AMD EPYC).", "Together these used 18 vCPU-hours."]}}